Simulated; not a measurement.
{"formula": "Ge3Te4", "space_group": "C2/m", "property": "Bader charges", "method": {"name": "r²SCAN+rVV10, with Bader's analysis of the density", "program": "our DFT code", "known_error": "In our tests on over 100 crystals, our DFT code's and VASP's mean charges of an element differed by 0.01 e in the median, and by about 0.3 e at most, in perchlorates, where our DFT code's match a calculation with all the electrons."}, "notes": ["A Bader charge is not an oxidation state: in a salt it's usually smaller, and in an alloy it also counts how the atoms share the space.", "Our own script averages the atoms' charges, and gives any maximum of the density on a bond between two like atoms of a non-metal or metalloid to those atoms.", "Electrons between the atoms, as in an electride, count as an atom's unless the density has a maximum there.", "The values leave out spin–orbit coupling."], "caution": "The crystal's structure or ground state is in some doubt; see the notes after the results.", "values": {"mean_charges_e": {"Ge": 0.43, "Te": -0.32}, "mean_basin_volumes_Å3": {"Ge": 18.6, "Te": 34.4}}, "structure": {"cell": {"a": 15.542, "b": 3.969, "c": 7.055, "beta": 117.31}, "sites": [["Ge", "2a", 0, 0, 0], ["Ge", "4i", 0.2523, 0, 0.2259], ["Te", "4i", 0.1224, 0, 0.7858], ["Te", "4i", 0.3742, 0, 0.7051]], "relaxed_in": "r²SCAN+rVV10", "starting_structure": "a calculated one from the Alexandria database"}, "ground_state": {"method": "r²SCAN+rVV10", "program": "our DFT code", "energy_above_hull_meV_per_atom": 65, "magnetic_order": "none"}, "notes_on_the_results": {"notes": ["The remaining notes are on the crystal's structure and ground state.", "Another structure of this formula, one from Alexandria in space group R-3m, whose strongest bonds, judged by their lengths, form layers, lies 36 meV per atom below the crystal."]}, "run_times": {"this_property": ["Our DFT code, r²SCAN+rVV10 single point with Bader charges (7 atoms, 480 k-points): 13 s on 16 vCPUs (AMD EPYC)."]}}